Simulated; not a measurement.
{"formula": "ZnSnTeO6", "space_group": "P-31c", "property": "effective masses", "method": {"name": "r²SCAN without spin–orbit coupling or phonons, as the bare bands' conductivity masses, averaged over each edge's carriers at 300 K", "program": "The DFT code and BoltzTraP2 26.3.1"}, "notes": ["A carrier's mass is the harmonic mean over directions.", "The distance to the next band is the least at one k-point, among the states within 0.1 eV of the edge.", "The remaining notes are on the crystal's structure and ground state.", "The gap of an oxide of Zn, Cd, In or tetravalent Sn in r²SCAN is often half the real one."], "caution": "Some of these results are doubtful; see the notes after them.", "values": {"electron_mass_mₑ": 0.24, "electron_masses_by_direction_mₑ": {"in the ab plane": 0.24, "along c": 0.23}, "electron_density_of_states_mass_mₑ": 0.23, "effective_density_of_conduction_states_at_300_K_per_cm3": 2.8e+18, "conduction_bottom_at": "Γ", "distance_to_the_next_conduction_band_eV": 2.69, "hole_mass_mₑ": 2.6, "hole_masses_by_direction_mₑ": {"in the ab plane": 2.7, "along c": 2.3}, "hole_density_of_states_mass_mₑ": 4.9, "effective_density_of_valence_states_at_300_K_per_cm3": 2.7e+20, "valence_top_at": "Γ", "distance_to_the_next_valence_band_eV": 0.0}, "structure": {"cell": {"a": 5.11, "c": 8.881}, "sites": [["Zn", "2c", "1/3", "2/3", 0.25], ["Sn", "2b", 0, 0, 0], ["Te", "2d", "2/3", "1/3", 0.25], ["O", "12i", 0.0218, 0.3519, 0.6291]], "relaxed_in": "r²SCAN", "starting_structure": "a calculated one from the Alexandria database"}, "ground_state": {"method": "r²SCAN", "program": "dft", "energy_above_hull_meV_per_atom": 47, "magnetic_order": "none"}, "notes_on_the_results": {"notes": ["Two bands meet at the valence top, to within 5 meV.", "The gap of these bands, 1.36 eV, is well under HSE06's with spin–orbit coupling, 2.52, so a light band's mass is probably too light.", "The remaining notes are on the crystal's structure and ground state.", "The crystal lies 47 meV per atom above another structure of this formula, one built by analogy with a form of MnSnTeO₆, in space group P321."], "on_the_method": {"known_error": "These bands' gap is far from HSE06's, which our tests don't cover, and a light band's mass can then be off by a factor of two or more."}}, "run_times": {"this_property": ["r²SCAN single point with band energies, 2 runs (18 atoms, 48 k-points): 10 s (bands at 15 k-points) and 12 s (bands at 40 k-points) on 4 vCPUs (Intel Xeon).", "r²SCAN single point with band energies, 4 runs (18 atoms, 48 k-points): from 8 s (bands at 155 k-points) to 41 s (bands at 320 k-points) on 16 vCPUs, summing to 75 s.", "BoltzTraP2, band interpolation and Boltzmann transport (18 atoms, 8 bands, 279 irreducible k-points): 28 s on 4 vCPUs (AMD EPYC).", "Together these used 23 vCPU-minutes."]}}